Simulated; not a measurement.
{"formula": "RuP4", "space_group": "P-1", "property": "self-trapping of a carrier as a small polaron", "of": {"carrier": "hole"}, "method": {"name": "r²SCAN supercell at one k-point, searched from several distortions in PBEsol, with the carrier's self-interaction avoided by taking its energy from an orbital of the distorted, neutral cell and its forces from a run with a twentieth of it, and corrected for the cell's size", "program": "VASP 6.6.1, with our DFT code for the permittivities, and pydefect 0.10.1 for the correction", "known_error": "In 34 cases in oxides and halides, of which only three were free holes, it agreed with measurement on whether a carrier traps itself."}, "notes": ["Only a few of the crystal's bonds and sites were distorted, so a trap elsewhere isn't ruled out.", "The remaining notes are on the crystal's structure and ground state.", "The gap in r²SCAN is typically 20 to 30% too narrow, by our tests."], "caution": "Some of these results are doubtful; see the notes after them.", "structure": {"cell": {"a": 4.732, "b": 7.17, "c": 7.548, "alpha": 111.1, "beta": 90.37, "gamma": 100.52}, "sites": [["Ru", "1a", 0, 0, 0], ["Ru", "2i", 0.0587, 0.6265, 0.3291], ["P", "2i", 0.1787, 0.1616, 0.7849], ["P", "2i", 0.2059, 0.7042, 0.8759], ["P", "2i", 0.273, 0.4272, 0.4508], ["P", "2i", 0.3409, 0.914, 0.5625], ["P", "2i", 0.3912, 0.1691, 0.2316], ["P", "2i", 0.4016, 0.6317, 0.0993]], "relaxed_in": "r²SCAN", "starting_structure": "a measured one from the Crystallography Open Database"}, "values": {"trapping_energy_eV": 0.0}, "ground_state": {"method": "r²SCAN", "program": "our DFT code", "energy_above_hull_meV_per_atom": 0, "magnetic_order": "none"}, "notes_on_the_results": {"notes": ["The supercell has 75 atoms, and its images lie 10.2 Å apart. In that cell, at one mean-value k-point, away from Γ, VASP relaxed five starting distortions with PBEsol, and then with r²SCAN the lowest that stayed localised and the likeliest that didn't. In r²SCAN, at that k-point, the undistorted cell's highest filled orbital is 55% on Ru and 45% on P, counting only what lies within spheres about the atoms.", "No self-trapped hole was found. Held on a pair of Ru that were 3.64 Å apart, it costs 0.05 eV more than a free hole at the valence-band top, and is on the verge of spreading out. So the trapping energy is given as 0, though that cost is within this method's error. A large polaron, wider than the cell, isn't ruled out.", "A starting distortion around a single atom was calculated for Ru and P. Much of the valence-band top lies on Ru."]}, "run_times": {"this_property": ["Our DFT code, r²SCAN single point (15 atoms, 45 k-points): 9 s on 4 vCPUs (AMD EPYC).", "Our DFT code, r²SCAN DFPT Γ-point phonons, permittivity and Born charges with their ground state (15 atoms, 72 k-points, 240-point k-mesh for the density and further k-points of its own for the field's response): 2.2 min on 16 vCPUs (AMD EPYC).", "pydefect, finite-size charge corrections, 3 runs: 3 to 4 s each on 4 vCPUs (AMD EPYC), summing to 10 s."]}}